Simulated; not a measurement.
{"formula": "Ba2(CO3)F2", "space_group": "Pbcn", "property": "spin–orbit splittings at the band edges", "method": {"name": "r²SCAN with spin–orbit coupling", "program": "dft", "known_error": "In our tests on 11 semiconductors with no atom heavier than tellurium, r²SCAN's split-off energies were typically 5% under the measured ones (in Carrier and Wei, arXiv:cond-mat/0403409), while its gaps are usually too narrow, and its spin splittings have had only one test against measurement (Sakano et al., arXiv:1205.3005)."}, "notes": ["The bands, and so the gap, were made self-consistent with spin–orbit coupling, with no atom moved.", "The crystal has an inversion, which with time reversal keeps every level twofold, so no band's spins are split.", "The remaining notes are on the crystal's structure and ground state.", "The gap in r²SCAN is typically 20 to 30% too narrow, by our tests."], "structure": {"cell": {"a": 8.36, "b": 8.653, "c": 7.101}, "sites": [["Ba", "8d", 0.1874, 0.1613, 0.0359], ["C", "4c", 0, 0.5152, 0.25], ["O", "4c", 0, 0.6652, 0.25], ["O", "8d", 0.1283, 0.4412, 0.2067], ["F", "8d", 0.1186, 0.1185, 0.4063]], "relaxed_in": "r²SCAN", "starting_structure": "a guess, made by putting other elements into another crystal's structure, and relaxing or resizing it with learned potentials"}, "values": {"r²SCAN_gap_without_the_coupling_eV": 5.62, "r²SCAN_gap_with_the_coupling_eV": 5.62, "valence_top_at": "Γ", "conduction_bottom_at": "Γ", "valence_spin_splitting_meV": 0, "valence_spin_splitting_coefficient_α_eV_Å": 0, "conduction_spin_splitting_meV": 0, "conduction_spin_splitting_coefficient_α_eV_Å": 0}, "ground_state": {"method": "r²SCAN", "program": "dft", "energy_above_hull_meV_per_atom": 9, "magnetic_order": "none"}, "notes_on_the_results": {"notes": ["Without the coupling, neither edge is a threefold level that lies clear of the other bands, so no split-off energy is given."]}, "run_times": {"this_property": ["r²SCAN+SOC single point with band energies (32 atoms, 24 k-points, with a search for the band edges over many further k-points): 43 s on 16 vCPUs (AMD EPYC)."]}}